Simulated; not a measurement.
{"formula": "Ag2BiO3", "space_group": "Pnn2", "property": "Seebeck coefficient against doping and temperature", "of": {"carriers": "electrons"}, "method": {"name": "Boltzmann equation at a constant relaxation time, on HSE06's bands with spin–orbit coupling, as our own script fitted them to its levels and r²SCAN's", "program": "The DFT code and BoltzTraP2 26.3.1", "known_error": "In our tests on 16 doped crystals with gaps under 1 eV in r²SCAN, it missed 66 measured coefficients by 20 μV/K in the median, and nine in ten by under 70. Our checks add no k-points between the lines that a note describes, so a value can occasionally be off by several times what they show, above all where many bands cross near an edge, as in a supercell."}, "notes": ["Each mass is that of one parabolic band with as many electrons and the same conductivity or Seebeck coefficient.", "The values without an axis are for grains of all orientations side by side.", "While one sign of carrier conducts, the coefficient depends on how the relaxation time changes with energy, and not on its length. The second set of values has scattering in proportion to the density of states, which in doped crystals missed measurements by more, nearly always falling short, and sometimes had the wrong sign.", "The highest power factor is sought among the dopings of 10¹⁷ to 10²¹ per cm³ that give the coefficient the carriers' own sign, and leave the Fermi level within 0.5 eV of the gap.", "Doping only moves the Fermi level in the static crystal's bands, which is crude at 10²¹ per cm³. Phonon drag and polarons are left out, and whether the crystal can be so doped or so heated isn't calculated.", "The remaining notes are on the crystal's structure and ground state.", "r²SCAN puts Cu's and Ag's filled d levels too high, so such a compound's gap is typically 0.8 to 1.5 eV too narrow, and can close."], "values": {"net_doping_per_cm3": [1e+18, 1e+19, 1e+20, 1e+21], "seebeck_coefficient_microvolt_per_K": {"300 K": [-649, -451, -254, -73], "600 K": [-714, -516, -318, -126], "900 K": [-744, -550, -352, -156]}, "seebeck_coefficient_with_scattering_by_density_of_states_microvolt_per_K": {"300 K": [-608, -410, -218, -51], "600 K": [-684, -485, -288, -99], "900 K": [-704, -525, -327, -133]}, "seebeck_coefficient_by_axis_microvolt_per_K": {"a": {"300 K": [-665, -467, -272, -95], "600 K": [-738, -540, -342, -149], "900 K": [-767, -572, -374, -176]}, "b": {"300 K": [-643, -445, -248, -65], "600 K": [-704, -506, -308, -114], "900 K": [-732, -538, -340, -142]}, "c": {"300 K": [-649, -451, -253, -67], "600 K": [-711, -512, -314, -122], "900 K": [-743, -549, -351, -157]}}, "conductivity_over_relaxation_time_1e18_per_ohm_m_s": {"300 K": [0.012, 0.12, 1.2, 8.8], "600 K": [0.0087, 0.087, 0.85, 7.0], "900 K": [0.0068, 0.067, 0.66, 5.7]}, "conductivity_over_relaxation_time_by_axis_1e18_per_ohm_m_s": {"a": {"300 K": [0.0072, 0.072, 0.71, 6.4], "600 K": [0.0062, 0.062, 0.61, 5.6], "900 K": [0.0054, 0.053, 0.53, 4.9]}, "b": {"300 K": [0.018, 0.18, 1.7, 12], "600 K": [0.012, 0.12, 1.2, 9.4], "900 K": [0.0091, 0.09, 0.89, 7.3]}, "c": {"300 K": [0.011, 0.11, 1.1, 7.8], "600 K": [0.0077, 0.077, 0.75, 6.0], "900 K": [0.0059, 0.059, 0.58, 4.9]}}, "undoped_seebeck_coefficient_microvolt_per_K": {"900 K": 438}, "undoped_seebeck_coefficient_with_scattering_by_density_of_states_microvolt_per_K": {"900 K": 760}, "undoped_seebeck_coefficient_by_axis_microvolt_per_K": {"a": {"900 K": 318}, "b": {"900 K": 495}, "c": {"900 K": 432}}, "undoped_conductivity_over_relaxation_time_1e18_per_ohm_m_s": {"900 K": 0.00072}, "undoped_conductivity_over_relaxation_time_by_axis_1e18_per_ohm_m_s": {"a": {"900 K": 0.00047}, "b": {"900 K": 0.001}, "c": {"900 K": 0.00064}}, "undoped_carriers_of_each_sign_per_cm3": {"900 K": 2.8e+16}, "fermi_level_above_the_conduction_band_bottom_eV": {"300 K": [-0.14, -0.07, -0.01, 0.08], "600 K": [-0.33, -0.21, -0.09, 0.06], "900 K": [-0.54, -0.36, -0.18, 0.02]}, "conductivity_mass_in_electron_masses": {"300 K": [2.4, 2.4, 2.4, 3.2], "600 K": [3.2, 3.2, 3.3, 4.0], "900 K": [4.2, 4.2, 4.2, 4.9]}, "seebeck_mass_in_electron_masses": {"300 K": [3.3, 3.3, 3.3, 2.5], "600 K": [2.8, 2.8, 2.7, 2.4], "900 K": [2.4, 2.4, 2.4, 2.1]}, "highest_power_factor_over_relaxation_time_1e10_W_per_m_K2_s": {"300 K": 8.8, "600 K": 13, "900 K": 15}, "doping_at_that_power_factor_per_cm3": {"300 K": 3e+20, "600 K": 5e+20, "900 K": 7e+20}, "seebeck_coefficient_at_that_power_factor_microvolt_per_K": {"300 K": -178, "600 K": -184, "900 K": -191}, "gap_of_these_bands_eV": 1.5}, "structure": {"cell": {"a": 6.041, "b": 6.302, "c": 9.595}, "sites": [["Ag", "4c", 0.0278, 0.2532, 0], ["Ag", "4c", 0.2467, 0.0011, 0.2569], ["Bi", "2a", 0, 0, 0.6459], ["Bi", "2b", 0, 0.5, 0.3554], ["O", "4c", 0.1085, 0.7139, 0.5075], ["O", "4c", 0.1738, 0.6844, 0.1968], ["O", "4c", 0.1969, 0.8214, 0.8186]], "relaxed_in": "r²SCAN", "starting_structure": "a measured one from the Crystallography Open Database"}, "ground_state": {"method": "r²SCAN", "program": "dft", "energy_above_hull_meV_per_atom": 0, "magnetic_order": "none"}, "notes_on_the_results": {"notes": ["The bands are r²SCAN's, corrected by a fit to HSE06's own levels at 50 k-points. Near the edges the fit misses a point that is left out of it by about 9 meV, on average.", "The bands have a gap of 1.50 eV, against a gap of 0.92 eV in r²SCAN with spin–orbit coupling.", "Within 0.3 eV of their bottom, the conduction bands have minima at a point near k = (0.4, 0.5, 0.5) (2 valleys, in one spin–orbit branch), at a point near k = (0.17, 0.35, 0) (2 valleys, in one spin–orbit branch, 0.01 eV higher), at the zone-boundary point k = (0.5, 0.5, 0.5) (one valley, in one spin–orbit branch, 0.02 eV higher), at the zone-boundary point k = (0.5, 0.5, 0) (one valley, in one spin–orbit branch, 0.17 eV higher) and further off at other points. Here k is in the reciprocal axes of the conventional cell. Valleys with a barrier of under 15 meV between them count as one. Where the coupling parts the spins, a valley that is named for a point may lie beside it. Where two bands cross, the interpolation can make the crossing look like a valley.", "The sums count the calculated bands' states within 1.2 eV of the band edges, with BoltzTraP2's limit on the Fermi function's argument (fd._FD_XMAX) set to 60. For the second set, our script finds the mean squared velocity at each energy in bins of 0.005 meV, on up to eight randomly shifted k-meshes.", "BoltzTraP2 interpolated the bands from 567 k-points that symmetry leaves distinct, and misses further points near the edges by about 1 meV. The crystal's lattice planes lie up to 9.6 Å apart, so each k-point near a band edge was put on a line of 16 across the zone, at right angles to those planes. As a check, the sums were repeated with lines of half as many, and with a Fourier series that is smoother from one line to the next, each time with other random shifts. That changes the given tables of Seebeck coefficients and conductivities by 2% or less, with a coefficient's size taken as at least 86 μV/K and at most 500.", "At 900 K and light doping, the undoped crystal's own electrons and holes shrink the second set's values. Those values then hang on the gap.", "The undoped values hang on the gap, and the coefficient above all on the assumption that electrons and holes have the same relaxation time. At 900 K they hold only for a perfect crystal, since a real one's defects can outnumber so few carriers. At 300 and 600 K so few carriers cross the gap that they aren't given."]}, "run_times": {"this_property": ["r²SCAN+SOC single point with band energies, 8 runs (24 atoms, 24 k-points): from 28 s (bands at 6 k-points) to 2.0 min (bands at 44 k-points) on 16 vCPUs (Intel Xeon), summing to 10 min.", "Gaussian-process model of a hybrid's correction to the bands, 4 runs: 1 to 2 s each on 4 vCPUs (AMD EPYC), summing to 7 s.", "HSE06+SOC single point with band energies, 7 runs (24 atoms, 18 k-points, bands at 6 k-points, light settings): 9.2 to 18 min each on 16 vCPUs (Intel Xeon), summing to 92 min.", "r²SCAN+SOC single point with band energies, 8 runs (24 atoms, 24 k-points): from 2.0 min to 5.2 min (both of those: bands at 53 k-points) on 16 vCPUs (Intel Xeon), summing to 33 min.", "BoltzTraP2, band interpolation and Boltzmann transport, 3 runs (24 atoms, 16 bands): from 27 s to 33 s (both of those: 567 irreducible k-points) on 4 vCPUs (AMD EPYC), summing to 90 s.", "BoltzTraP2, band interpolation and search for valleys (24 atoms, 16 bands, 147 irreducible k-points): 5 s on 4 vCPUs (AMD EPYC).", "Together these used 36 vCPU-hours."]}}